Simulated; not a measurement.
{"material": "amorphous Zr₆₂Hf₃₈ oxynitride with 38% N", "nominal_atomic_percent": {"Hf": 14.18, "N": 23.82, "O": 38.87, "Zr": 23.13}, "how_its_cells_were_made": "The learned potential PET-MAD-S 1.6 cooled 6 melts of about 101 atoms (starting temperature 4300 to 4500 K) at 98 to 850 K/ps, with its pressure corrected to DFT's, to 45% of their starting temperature, and then to 300 K in a few ps. VASP, in r²SCAN+rVV10 without spin, then relaxed each glass's atoms and volume at 0 K. Springs kept the hot anions from pairing. So fast a quench leaves more disorder than a real glass has, and the composition may really crystallise or unmix.", "cell": "Number 2 of 6. One cell's values scatter about the glass's.", "atoms_in_the_cell": {"Hf": 14, "N": 24, "O": 40, "Zr": 24}, "structure": {"method": "A learned potential's quench, last relaxed in r²SCAN+rVV10 by our DFT code.", "cubic_cell_side_angstrom": 11.007, "positions_angstrom": {"Hf": [[10.7, 9.88, 7.52], [10.46, 2.0, 9.32], [8.31, 0.94, 1.07], [10.3, 6.59, 8.31], [5.15, 4.73, 9.09], [6.24, 6.34, 3.16], [2.41, 2.51, 0.76], [6.16, 4.09, 5.42], [5.13, 6.92, 6.28], [0.6, 7.41, 5.38], [5.62, 1.29, 10.19], [8.1, 5.7, 0.37], [2.36, 10.59, 9.11], [6.59, 9.26, 2.11]], "N": [[8.72, 1.55, 2.95], [10.45, 8.64, 9.47], [7.57, 8.53, 3.87], [3.37, 5.29, 8.04], [10.2, 1.61, 6.25], [7.34, 7.15, 1.66], [3.08, 0.18, 7.34], [4.41, 10.67, 9.86], [0.92, 10.31, 5.65], [0.66, 0.6, 8.44], [8.01, 3.16, 5.59], [6.4, 4.18, 3.21], [2.63, 8.67, 10.28], [10.06, 6.96, 4.08], [1.32, 6.2, 9.87], [0.63, 1.21, 3.31], [9.2, 4.58, 1.66], [8.3, 9.83, 1.21], [5.33, 2.65, 8.69], [4.47, 6.7, 9.94], [4.22, 5.22, 5.09], [10.07, 8.07, 6.7], [3.42, 4.1, 10.78], [3.52, 2.81, 2.71]], "O": [[7.3, 0.27, 10.25], [5.22, 2.31, 5.31], [9.22, 5.64, 6.78], [6.07, 10.87, 3.25], [7.16, 8.4, 9.61], [4.99, 8.96, 0.93], [1.51, 5.69, 4.42], [8.68, 2.47, 8.53], [6.27, 0.39, 6.96], [8.96, 10.67, 8.2], [4.92, 7.64, 4.15], [9.05, 5.97, 9.69], [1.27, 9.41, 1.44], [3.0, 7.33, 6.12], [2.71, 2.9, 7.43], [0.92, 2.93, 10.41], [2.77, 1.5, 4.96], [4.48, 5.83, 2.09], [1.67, 8.99, 7.82], [2.02, 8.41, 4.14], [10.24, 4.11, 4.1], [10.25, 7.07, 1.22], [8.31, 10.82, 5.47], [4.47, 8.34, 7.78], [1.89, 6.67, 1.87], [6.95, 6.01, 5.05], [6.73, 8.27, 6.38], [9.85, 0.99, 10.9], [1.17, 3.88, 1.95], [5.98, 5.31, 7.3], [6.34, 4.75, 10.91], [0.98, 6.18, 7.06], [4.48, 10.38, 5.2], [3.22, 10.75, 2.71], [0.02, 3.82, 8.14], [1.08, 3.4, 5.65], [2.13, 0.62, 10.96], [6.75, 2.26, 0.9], [4.36, 1.75, 0.68], [10.27, 9.82, 3.42]], "Zr": [[1.28, 10.26, 3.31], [8.43, 3.48, 3.26], [10.9, 5.43, 2.49], [0.72, 7.99, 11.0], [8.59, 9.65, 9.98], [1.34, 1.41, 6.56], [2.72, 7.24, 8.47], [2.86, 9.55, 6.09], [8.47, 7.32, 5.57], [2.57, 4.8, 6.21], [9.84, 0.64, 4.35], [3.25, 10.1, 0.78], [5.2, 8.66, 9.74], [1.78, 4.24, 9.12], [4.34, 1.13, 3.75], [8.12, 1.35, 7.02], [5.26, 3.59, 1.48], [3.23, 6.06, 0.39], [9.27, 8.26, 2.61], [9.97, 3.78, 6.19], [4.53, 1.56, 7.11], [1.6, 2.89, 3.71], [3.14, 6.65, 3.64], [6.51, 9.97, 5.25]]}}, "density": {"method": "The volume that VASP's r²SCAN+rVV10 gave after the learned potential's quench.", "known_error": "It was 4% from the measured density (root mean square) in 45 oxide glasses and dense films.", "g_per_cm3": 7.05}, "thermal_conductivity": {"method": "Calculated by the harmonic theory of Allen and Feldman, in r²SCAN+rVV10 without spin, by our plane-wave PAW DFT code. That relaxed the cell's atoms again at its volume, to 0.003 eV/Å, and found its force constants by perturbation theory, at 500 eV and Γ. They were interpolated to 4×4×4 wavevectors, with the long-ranged forces of the Born charges. A mode's diffusivity sums its couplings to the others by the heat flux, and we gave that sum's delta function a Gaussian's standard deviation of 1.1 meV, which is four spacings of the lower half of the modes. The modes have Bose–Einstein statistics, and the structure is frozen at every temperature. Anharmonicity, the long free paths of sound waves, any electrons' heat and a film's interfaces are left out.", "known_error": "It usually reads low, and it failed its check on films. For about 55 bulk oxide glasses at room temperature, it gave a median 0.8 of the measured value, and 0.65 to 1.1 for eight in ten. About a quarter of those were measured as diffusivities, which we multiplied by our own heat capacities. For 19 oxide and nitride films the median was 0.8 too, but that range was 0.5 to 1.6, and it predicted the changes between one laboratory's films no better than assuming none. In–Zn and In–Ga–Zn oxides read 0.45 to 0.75, and no oxide of Hf or Zr could be checked. Other temperatures are nearly unchecked, and the cold values can be much lower still, as Si₃N₄'s was at 100 K.", "at_300_k_w_per_m_k": 0.878, "along_x_y_and_z_at_300_k_w_per_m_k": [0.884, 0.871, 0.879], "by_temperature_w_per_m_k": {"100 K": 0.431, "150 K": 0.599, "200 K": 0.724, "250 K": 0.814, "300 K": 0.878, "400 K": 0.959, "500 K": 1.0, "600 K": 1.03}}, "dielectric_response": {"method": "Perturbation theory in r²SCAN+rVV10 by our DFT code, on a shifted 2×2×2 mesh, with the ions' part from the harmonic modes at Γ. One soft mode can dominate that part in a cell.", "known_error": "These weren't themselves checked against measurements. In 356 oxide cells both constants were a median 2% above those of a method in VASP, whose static constant erred by about 25% against measured oxides. That one was 1.6 to 1.8 times too high for five of nine films with much La or Zr, and only 0.4 to 0.6 of the four highest measured constants, those of Nb₂O₅, SrTa₂O₆, LaLuO₃ and a bismuth borate.", "electronic_dielectric_constant": 5.85, "static_dielectric_constant": 29.7, "mean_born_charges_e": {"Hf": 4.91, "N": -3.33, "O": -2.74, "Zr": 5.04}}, "notes_on_the_results": {"remarks": ["3 of the 6 melts showed Bragg peaks at first, and ended amorphous only when cooled again, faster."]}, "run_times": ["r²SCAN+rVV10 relaxation, perturbation theory with a field and Allen–Feldman sums in our DFT code (102 atoms): 555 s on 16 vCPUs (AMD EPYC)."]}